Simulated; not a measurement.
{"formula": "Ba3Nb5O15", "space_group": "P4/mbm", "property": "relaxed structure and formation energy", "method": {"name": "r²SCAN", "program": "dft", "known_error": "On oxides and halides in our tests, it missed measured formation enthalpies by 0.07 eV per atom and volumes by 1% on average. Its competing phases and elements may have used any of our builds. Put on one zero, their energies agreed within 0.13 meV per atom in nine of ten, but about one magnetic run in fifty ended in another state."}, "notes": ["A learned potential took the relaxation's first steps, and DFT finished it. No distortion of lower symmetry was looked for, except any that an order of spins or orbitals brings, so the crystal may be unstable against one.", "The hull is built from a list of measured and predicted phases of these elements, in the same method. Most of those were relaxed by a learned potential and then loosely by DFT, which in a few left the potential's cell as it was.", "In our tests the cohesive energies of 22 transition metals missed by 0.4 eV per atom on average, and a compound carries its elements' errors in proportion.", "The states at the Fermi level are averaged over about 0.1 eV.", "A label such as Ba1 counts that element's sites, in the structure's order.", "The formation energy is relative to bcc Ba, bcc Nb and O₂ molecules.", "Our list of phases has no other structure of this formula, so none was compared."], "values": {"formation_energy_eV_per_atom": -3.121, "energy_above_hull_meV_per_atom": 1, "cohesive_energy_eV_per_atom": 6.64, "band_gap_eV": 0.0, "states_at_fermi_level_per_eV_per_atom": 0.11, "unenhanced_sommerfeld_coefficient_mJ_per_K2_per_mol_of_atoms": 0.26, "density_g_per_cm3": 5.82, "volume_Å3_per_atom": 13.85, "magnetic_order": "none", "dimensions_of_bonding": 3, "is_polar": false, "nearest_neighbours_Å": {"Nb–O": 1.96, "Ba–O": 2.8}, "neighbours": {"Ba1": "12 O (8 at 2.80 and 4 at 2.82 Å) [BaO₁₂ cuboctahedron]", "Ba2": "13 O at 2.82 to 3.38 Å [2 more O at 3.48 Å]", "Nb1 and Nb2": "6 O at 1.96 to 2.06 Å [NbO₆ octahedron, angles 84 to 98°]", "O1": "2 Nb at 1.99 Å (180° apart) and 2 Ba at 3.02 Å", "O2 and O4": "2 Nb at 1.96 to 1.99 Å (141 to 145° apart) and 2 Ba at 2.82 to 2.86 Å", "O3": "2 Nb at 1.99 Å (177° apart) and 2 Ba at 2.82 and 3.24 Å", "O5": "2 Nb at 1.99 and 2.06 Å (177° apart) and 4 Ba (2 at 2.80 and 2 at 3.38 Å)"}, "shortest_distances_of_other_pairs_Å": {"Ba–Nb": 3.49, "Nb–Nb": 3.75, "Ba–Ba": 3.99}, "lowest_mixture_of_other_formulas": [{"formula": "BaNb2O6", "space_group": "P2_1/c", "share_of_atoms": 0.734, "formation_energy_eV_per_atom": -3.121, "structure_is_from": "the Materials Project"}, {"formula": "Ba9Nb10O30", "space_group": "P-1", "share_of_atoms": 0.266, "formation_energy_eV_per_atom": -3.124, "structure_is_from": "the Materials Project"}], "energy_above_that_mixture_meV_per_atom": 1}, "structure": {"cell": {"a": 12.642, "c": 3.987}, "sites": [["Ba", "2a", 0, 0, 0], ["Ba", "4g", 0.1688, 0.6688, 0], ["Nb", "2c", 0, 0.5, 0.5], ["Nb", "8j", 0.0772, 0.2132, 0.5], ["O", "2d", 0, 0.5, 0], ["O", "4h", 0.2804, 0.7804, 0.5], ["O", "8i", 0.0779, 0.2087, 0], ["O", "8j", 0.0071, 0.6565, 0.5], ["O", "8j", 0.0686, 0.86, 0.5]], "relaxed_in": "r²SCAN", "before_relaxation": {"source": "a calculated one from the Materials Project", "space_group": "P4/mbm", "cell": {"a": 12.829, "c": 4.043}, "sites": [["Ba", "2a", 0, 0, 0], ["Ba", "4g", 0.1676, 0.6676, 0], ["Nb", "2c", 0, 0.5, 0.5], ["Nb", "8j", 0.0778, 0.2126, 0.5], ["O", "2d", 0, 0.5, 0], ["O", "4h", 0.2801, 0.7801, 0.5], ["O", "8i", 0.0781, 0.2083, 0], ["O", "8j", 0.007, 0.6567, 0.5], ["O", "8j", 0.0684, 0.8603, 0.5]]}}, "notes_on_the_results": {"notes": ["Through its 12 O, Ba1 shares faces with 6 Ba and 8 Nb, and corners with 8 Ba. Through its 13 O, Ba2 shares faces with 4 Ba and 6 Nb, edges with 4 Nb, and corners with 5 Ba. Through its 6 O, Nb1 shares faces with 4 Ba, and corners with 6 Nb (Nb–O–Nb 145 to 180°). Through its 6 O, Nb2 shares faces with 4 Ba, edges with 2 Ba, and corners with 6 Nb (Nb–O–Nb 141 to 177°).", "The relaxed crystal is itself among the listed phases, one from the Materials Project, and the Materials Project or the COD lists a sample in its space group.", "No lower state came from starting with parallel or opposed spins.", "Its Fermi level lies about 0.5 eV above a gap of about 2.3 eV, with 2 electrons between them for every 46 atoms. A functional without exact exchange, or a high symmetry, can spread out a carrier that the real crystal traps."]}, "run_times": {"relaxation_and_ground_state": ["The learned potential PET-MAD, first guess at the structure, which DFT may not use (46 atoms): 24 s on 4 vCPUs (Intel Xeon).", "r²SCAN single point, 2 runs (46 atoms): 32 s (32 k-points, light settings) and 39 s (16 k-points, spin-polarised) on 4 vCPUs (AMD EPYC).", "r²SCAN single point, 11 runs: from 19 s (46 atoms, 32 k-points, spin-polarised, light settings) to 30 s (92 atoms, 16 k-points, spin-polarised, light settings) on 16 vCPUs, summing to 4.2 min.", "r²SCAN relaxation (46 atoms, 90 k-points, 6 steps): 33 s on 16 vCPUs (AMD EPYC).", "r²SCAN single point with band energies (46 atoms, 80 k-points, bands at 64 k-points): 42 s on 16 vCPUs (AMD EPYC).", "Together these used 94 vCPU-minutes."]}}